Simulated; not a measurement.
{"formula": "C24H12F8I2N6O2", "space_group": "P-1", "property": "refractive index and optical absorption", "method": {"name": "r²SCAN+rVV10 by independent particles, moved to HSE06's gap, without excitons, local fields, phonons or spin–orbit coupling", "program": "dft", "known_error": "In our tests on three crystals of molecules or rare-gas atoms the refractive index was 6 to 9% too high, partly because their relaxed cells are denser than the measured ones."}, "notes": ["Local fields, which are strong in a molecule or a molecular ion, would lower the index most along its bonds, and can halve the birefringence, though they hardly changed a carbonate's. If p, d or f levels of I form a band edge, spin–orbit coupling mixes them, which can brighten a weak or forbidden transition, though not one that parity forbids, and can shrink the spread between polarisations.", "The onsets rest on HSE06's gap, which is too narrow in such crystals, and leave out excitons, which lower a real edge and so take back much of that error, or reverse it. In our two tests, that gap lay 0.3 and 0.4 eV above the measured edge of absorption.", "Coordinates of k are in the reciprocal axes of the conventional cell."], "caution": "The crystal's structure or ground state is in some doubt; see the notes after the results.", "values": {"refractive_index_at_long_wavelengths": 1.9, "electronic_permittivity": 3.6, "refractive_index_at_589_nm": 2.01, "refractive_index_at_589_nm_by_polarisation": {"at 23° from b": 1.74, "at 37° from a": 1.97, "at 55° from a": 2.28}, "birefringence_at_long_wavelengths": 0.431, "birefringence_at_589_nm": 0.534, "abbe_number": null, "onset_of_direct_absorption_at_1_per_μm_eV": 2.8, "onset_above_band_gap_eV": 0.08, "onset_of_direct_absorption_at_10_per_μm_eV": 3.32, "direct_absorption_at_589_nm_per_μm": 0, "efficiency_of_an_ideal_solar_cell_0.5_μm_thick_by_direct_absorption_percent": 6.4}, "structure": {"cell": {"a": 5.617, "b": 10.1, "c": 11.442, "alpha": 77.43, "beta": 77.69, "gamma": 81.62}, "sites": [["C", "2i", 0.0034, 0.0864, 0.2749], ["C", "2i", 0.0432, 0.6181, 0.5884], ["C", "2i", 0.0824, 0.6025, 0.2757], ["C", "2i", 0.1285, 0.4633, 0.3221], ["C", "2i", 0.1336, 0.9962, 0.6269], ["C", "2i", 0.2304, 0.9457, 0.8562], ["C", "2i", 0.2535, 0.6748, 0.1904], ["C", "2i", 0.3295, 0.0531, 0.647], ["C", "2i", 0.361, 0.403, 0.2773], ["C", "2i", 0.3785, 0.0269, 0.7639], ["C", "2i", 0.4685, 0.5247, 0.8093], ["C", "2i", 0.481, 0.613, 0.1443], ["H", "2i", -0.016, 0.7253, 0.5561], ["H", "2i", 0.1584, 0.1306, 0.2877], ["H", "2i", 0.2597, 0.9255, 0.9493], ["H", "2i", 0.4355, 0.1184, 0.5721], ["H", "2i", 0.4513, 0.399, 0.5603], ["H", "2i", 0.474, 0.9295, 0.2155], ["O", "2i", 0.3958, 0.6591, 0.463], ["N", "2i", 0.0441, 0.8895, 0.8369], ["N", "2i", 0.0815, 0.0315, 0.5087], ["N", "2i", 0.2593, 0.5663, 0.5473], ["I", "2i", 0.2641, 0.2747, 0.9882], ["F", "2i", 0.1307, 0.3282, 0.6845], ["F", "2i", 0.1941, 0.8087, 0.1541], ["F", "2i", 0.2524, 0.5913, 0.8474], ["F", "2i", 0.4238, 0.2707, 0.3186]], "relaxed_in": "r²SCAN+rVV10", "starting_structure": "a measured one from the Crystallography Open Database"}, "ground_state": {"method": "r²SCAN+rVV10", "program": "dft", "energy_above_hull_meV_per_atom": 424, "magnetic_order": "none"}, "notes_on_the_results": {"notes": ["Every transition is moved up by 0.84 eV, which makes the least direct gap 2.73 eV, as in HSE06. That is also its band gap.", "The transition across r²SCAN+rVV10's least direct gap, at the zone-boundary point k = (0.5, 0.5, 0), is weak: its Kane energy 2|p|²/m is 0.14 eV, as a mean over polarisations. That is summed over the 2 transitions within about 0.03 eV of the lowest. The first transition at that point whose mean Kane energy is 1 eV or more lies 0.88 eV higher.", "Some polarisation reaches 1 per μm at 2.73 eV, and at 3.88 eV all of them do, a spread of 1.15 eV. The first polarisation lies at 22° from c and the last at 20° from b, 89° apart.", "Up to 10 eV, the mean ε₂, smoothed by 0.1 eV, has 6 peaks, of which the lowest in energy and the most prominent are 4.1 at 3.8 eV, 3.4 at 6.5 eV, 2.2 at 8.0 eV and 1.9 at 8.9 eV.", "The mean index rises by 0.1142 from 656 to 486 nm, for an Abbe number of 8.8, which doesn't count, since the crystal absorbs at or near those wavelengths.", "Sunlight (AM1.5G) offers 3.7 mA/cm² above the band gap of 2.73 eV, of which a film 500 nm thick on a mirror, with no reflection at its front, absorbs 2.9. With only the radiative loss of a perfect absorber with that gap, a film's efficiency would be 6.4%.", "The remaining notes are on the crystal's structure and ground state.", "In our tests on crystals of molecules, so narrow a gap in r²SCAN+rVV10 was typically 25 to 40% narrower than HSE06's, which may itself be too narrow."]}, "run_times": {"this_property": ["HSE06 single point with band energies (54 atoms, 16 k-points, bands at 4 k-points): 54 s on 32 vCPUs (Intel Xeon).", "r²SCAN+rVV10 single point with independent-particle optics (54 atoms, 32 k-points, 261 bands, k·p interpolation between the k-points): 42 s on 16 vCPUs (AMD EPYC).", "r²SCAN+rVV10 single point with independent-particle optics (54 atoms, 32 k-points, 1 k-point for the optics, 72 empty bands): 33 s on 16 vCPUs (AMD EPYC).", "Together these used 49 vCPU-minutes."]}}